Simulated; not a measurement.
{"formula": "Ag2Cu2TiS4", "space_group": "I-42m", "property": "band gap under pressure", "method": {"name": "r²SCAN, from cells of slightly less and more volume with the shape and atoms relaxed, at 0 K", "program": "dft", "known_error": "In our tests of r²SCAN on nine mostly stiff crystals without moments, the gap's dE/d ln V was on average 1.0 eV from the measured one and its dE/dP 7 meV per GPa, though a soft crystal's error per GPa can be many times that."}, "notes": ["The remaining notes are on the crystal's structure and ground state.", "r²SCAN puts Cu's and Ag's filled d levels too high, so such a compound's gap is typically 0.6 to 1.1 eV too narrow, and can close."], "caution": "Some of these results are doubtful; see the notes after them.", "structure": {"cell": {"a": 5.528, "c": 11.691}, "sites": [["Ag", "4e", 0, 0, 0.2545], ["Cu", "4c", 0, 0.5, 0], ["Ti", "2a", 0, 0, 0], ["S", "8i", 0.2453, 0.2453, 0.107]], "relaxed_in": "r²SCAN", "starting_structure": "a calculated one, made by putting other elements into a structure from the Materials Project or the Crystallography Open Database and relaxing it with the learned potential PET-OMat"}, "values": {"gap_slope_with_pressure_meV_per_GPa": 2.4, "gap_slope_with_log_volume_eV": -0.16, "least_direct_gap_slope_with_log_volume_eV": -0.96, "hydrostatic_bulk_modulus_GPa": 64.4}, "ground_state": {"method": "r²SCAN", "program": "dft", "energy_above_hull_meV_per_atom": 0, "band_gap_eV": 1.73, "magnetic_order": "none"}, "notes_on_the_results": {"notes": ["With 2% less and more volume (steps of 0.02 in ln V), and the shape and atoms relaxed, the pressure changes by +1.36 and −1.22 GPa, which is a bulk modulus of 64.4 GPa. Each 1% of volume changes a by 0.33% and c by 0.34%.", "The r²SCAN gap changes by +3 meV when squeezed and by −3 meV when stretched, so dE/d ln V is −0.16 eV and dE/dP is 2.4 meV per GPa.", "The least direct gap changes by +19 meV when squeezed and by −20 meV when stretched, so its dE/d ln V is −0.96 eV and its dE/dP is 15.0 meV per GPa.", "A slope of under 1 eV in the volume is within the method's error, so even its sign is unsure."]}, "run_times": {"this_property": ["r²SCAN relaxation in a fixed cell, 5 runs (9 atoms, 200 k-points): from 17 s (1 step) to 38 s (4 steps) on 4 vCPUs (AMD EPYC), summing to 2.2 min.", "r²SCAN single point with band energies, 3 runs (9 atoms, 75 k-points): from 17 s (bands at 44 k-points) to 18 s (bands at 43 k-points) on 4 vCPUs (AMD EPYC), summing to 53 s.", "Together these used 12 vCPU-minutes."]}}